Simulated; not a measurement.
{"formula": "CaMgNbO4F", "space_group": "C2/c", "property": "orbital make-up of the electronic states", "method": {"name": "r²SCAN, with Löwdin's projections of the states", "program": "our DFT code", "known_error": "In our tests on 61 crystals, our DFT code and VASP agreed within 0.05 eV on a centre and 1 point on a share nine times in ten, but another choice of orbitals often changes a share by 10 to 60% of itself, and typically moves a centre by 0.1 eV, or by 0.3 for an early metal's d and 0.7 for a metal's p."}, "notes": ["Our DFT code projects the states on free atoms' orbitals, made orthogonal by Löwdin's method, and our own script averages over energy, so counts and shares are approximate.", "A shell's centre is the mean energy of the middle 80% of its filled states, over all its element's atoms, and its marks are the means around their 10% and 90% points. Its count includes its share of the bonds, so a formally empty shell has one too.", "What a shell has below the lowest energy that is counted, as in the 2s bands of N, O and F, is left out, so its count can be short.", "Energies are from the valence-band top, and states are counted down to −12 eV. A shell may have gaps between its marks, so its centre is a mean and needn't be a level. Weight in a distant band can pull a mark far out, and the centre too.", "The shares of the highest filled and the lowest empty state are means over any states that are degenerate with them. Those within 0.3 eV can differ, since a flatter band nearby can outweigh that state.", "The rest of the states lies in shells that aren't named, such as most elements' outer s, or in no orbital, as between the atoms. At the lowest empty state it is so large that the named shells are a poor description. Most metals' empty p shells aren't projected on, so their neighbours' counts and shares take in part of that weight.", "The empty d shell of Ca is projected on for the shares, and not for the counts.", "The d shell of Ca is wide enough to take in part of the neighbours' states, so its weight in the filled states can be too high.", "The remaining notes are on the crystal's structure and ground state.", "In a wide-gap oxide of Ti, V, Nb, Ta, Mo or W, the gap in r²SCAN is typically 0 to 15% below the measured edge of absorption, by our tests."], "structure": {"cell": {"a": 6.978, "b": 9.179, "c": 7.374, "beta": 115.82}, "sites": [["Ca", "4e", 0, 0.3241, 0.25], ["Mg", "4a", 0, 0, 0], ["Nb", "4e", 0, 0.6857, 0.25], ["O", "8f", 0.1208, 0.2071, 0.6117], ["O", "8f", 0.1914, 0.4411, 0.9292], ["F", "4e", 0, 0.0777, 0.25]], "relaxed_in": "r²SCAN", "starting_structure": "a calculated one from the Open Quantum Materials Database"}, "values": {"filled_shells": {"Nb 4d": {"electrons_per_atom": 2.7, "centre_eV": -2.53, "lower_mark_eV": -3.4, "upper_mark_eV": -1.6}, "O 2p": {"electrons_per_atom": 5.0, "centre_eV": -1.34, "lower_mark_eV": -3.1, "upper_mark_eV": -0.2}, "F 2p": {"electrons_per_atom": 5.8, "centre_eV": -2.67, "lower_mark_eV": -3.8, "upper_mark_eV": -1.2}}, "shares_within_0.3_eV_of_the_valence_band_top_percent": {"O 2p": 94, "F 2p": 2, "Ca 3d": 1, "the rest": 2}, "shares_within_0.3_eV_of_the_conduction_band_bottom_percent": {"Nb 4d": 44, "O 2p": 18, "Ca 3d": 12, "the rest": 26}, "shares_of_the_highest_filled_state_percent": {"O 2p": 95, "F 2p": 2, "Ca 3d": 1, "the rest": 2}, "shares_of_the_lowest_empty_state_percent": {"Nb 4d": 18, "Ca 3d": 13, "O 2p": 7, "the rest": 62}}, "ground_state": {"method": "r²SCAN", "program": "our DFT code", "energy_above_hull_meV_per_atom": 61, "magnetic_order": "none"}, "run_times": {"this_property": ["Our DFT code, r²SCAN single point with density of states, 2 runs (16 atoms, 100 k-points, 1,089-point k-mesh for the density of states): 27 to 29 s each on 16 vCPUs (AMD EPYC).", "Of these, the runs added for the analysis of the shells (methods run: r²SCAN) used 7.2 vCPU-minutes.", "Of these, the runs added for the analysis of the band edges (methods run: r²SCAN) used 7.7 vCPU-minutes.", "A calculation may also rest on runs that weren't added for it."]}}